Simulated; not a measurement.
{"what": "The passage of one Pt atom through monolayer 1H-MoS₂ with no defect, at 6% biaxial tension.", "series": ["Metals through monolayer 1H-MoS₂ with no defect, at 6% biaxial tension (the metal changes)", "Pt through monolayer 1H-MoS₂ with no defect, under biaxial tension (the strain changes)"], "method": "Plane-wave PAW DFT in our DFT code, with a smooth cutoff about 570 eV, Gaussian smearing of 0.01 eV, a dipole correction and a search for lower electronic states at each minimum and top. Structures, and every value that names no other method, are from r²SCAN+rVV10 on Γ alone, at its own lattice constant. The values of HSE06+rVV10, rev-vdW-DF2, RPBE are single points at those structures, and not their own minima or saddles. HSE06's rVV10 has our DFT code's own fitted damping. RPBE has no dispersion. Each value under energies includes the change that r²SCAN+rVV10 gave on a Γ-centred 3×3 k-mesh. The periodic cell is neutral, with one guest, and the sheet free-standing, with no substrate, metal film or field. Energies are static, with no zero-point or thermal terms, and with collinear spin and no spin–orbit coupling.", "search": "The learned potential PET-MAD-S 1.6 proposed the structures: it dropped the atom on up to ten spots of each face (or of one, where they're alike) and put it at 16 random places in the sheet, all within 2.5 Å of the cell's middle, and relaxed 8 ways through, of which 1 had its minima relaxed in DFT. The minima and tops given here were then relaxed in r²SCAN+rVV10, with every atom free and the cell fixed, the tops by a climbing elastic band. The atom was also dropped on any of the usual sites that those lacked in r²SCAN+rVV10 itself. The path is the lowest over all those hops, which may be joined through copies by symmetry. Hops that looked far lower than the highest weren't climbed. No path was tried on which the atom stays behind in place of one of the sheet's, so a lower route may exist. The landings and the path were chosen on the coarser k-mesh. In choosing the deepest minimum, two more within 0.15 eV of the lowest were also compared on the finer one.", "lab_check": "The barriers are unchecked, as we found no measured one for a metal's passage through a known opening. Against related measurements, mostly on supported sheets or bulk crystals, r²SCAN+rVV10 missed two of our marks. Taking a top under the free atom's energy plus 0.3 eV as passable, it gave 4 of 5 reported outcomes (3 of them inferred with DFT's help), but not the only one that was blocked, Au at bilayer silica. For K on graphene it gave a binding 46% (0.46 eV) stronger, and a height just over 7% lower, than those on graphite, against marks of 25% and 7%. It met our marks on 6 bond lengths in graphene's holes (1.2% off on average; 4 are EXAFS fits of N-doped carbon powders) and on adatoms' sites and magnetism (5 of 6 right, but not Co's site).", "known_errors": "The search can miss a lower path or minimum. A second one, with other random starts and twice the effort, moved 5 of 58 random cases' barriers by over 0.1 eV: one down by 0.4 eV (53%), and four up by 8 to 14%. Another learned potential led DFT to a barrier over 0.1 eV lower in 2 of 27 (by 4 to 5%), and to such a deeper minimum in 1 of 28 (by 7% of its binding). Cells about twice as large moved 10 barriers by 0.05 eV on average (1.5% of their mean, but 45% of the smallest), and their binding energies by up to 7%, though the cases that depend most on the k-mesh weren't among them. In 4 cases VASP, on the same structures, differed by up to 0.02 eV in the barrier (at most 8%) and up to 0.13 eV in the binding energy (29% of that one).", "definitions": "A minimum counts if the guest has pulled none of the sheet's atoms from its place, or else only where no other was found. A landing is the lowest such one that an atom dropped from that side relaxed into, which can lie within the sheet, or at which the proposed paths stopped at over 2.1 Å from the middle on that side, if the way from there has the same top. A barrier is the path's top over that landing, so it leaves out the energy to get away again afterwards. The binding energy is the free atom's and the empty sheet's, less that of the deepest minimum that counts, which needn't lie on the path. A height is over the sheet's middle plane, as that lies about the atom. The solid metal is fcc Pt.", "empty_sheet": {"cell": "Mo27S54", "unstrained_lattice_constant_A": 3.172, "faces_are_alike": true, "widest_straight_channel_radius_to_the_nuclei_A": 1.94, "cell_moment_muB": {"r²SCAN+rVV10": 0.0, "HSE06+rVV10": 0.0, "rev-vdW-DF2": 0.0, "RPBE": 0.0}, "highest_filled_and_lowest_empty_level_from_the_upper_vacuum_eV": {"r²SCAN+rVV10": [-5.82, -5.29], "HSE06+rVV10": [-6.12, -5.25]}}, "free_atom_moment_muB": {"r²SCAN+rVV10": 2.0, "HSE06+rVV10": 2.0, "rev-vdW-DF2": 2.0, "RPBE": 2.0}, "outcome": "In r²SCAN+rVV10 the cell's moment is 0 μB at the upper landing and 2 at the top, so the barrier assumes that the spin changes freely on the way.", "energies": {"barrier_from_above_eV": {"r²SCAN+rVV10": 1.08, "HSE06+rVV10": 0.78, "rev-vdW-DF2": 1.31, "RPBE": 1.58}, "binding_energy_eV": {"r²SCAN+rVV10": 3.54, "HSE06+rVV10": 3.29, "rev-vdW-DF2": 3.49, "RPBE": 2.56}, "top_over_the_free_atom_eV": {"r²SCAN+rVV10": -2.46, "HSE06+rVV10": -2.51, "rev-vdW-DF2": -2.18, "RPBE": -0.98}, "deepest_minimum_over_the_solid_metal_eV": {"r²SCAN+rVV10": 2.57}, "top_over_the_solid_metal_eV": {"r²SCAN+rVV10": 3.65}}, "agreement": {"barrier_from_above": "The 4 functionals span 0.80 eV (74% of r²SCAN+rVV10's value), and agree on the sign.", "binding_energy": "The 4 functionals span 0.98 eV (28% of r²SCAN+rVV10's value), and agree on the sign.", "top_over_the_free_atom": "The 4 functionals span 1.53 eV (62% of r²SCAN+rVV10's value), and agree on the sign."}, "rates": {"about": "log₁₀ of the passages a second of an atom at the upper landing, by Arrhenius's law with an assumed, and not calculated, attempt frequency of 10¹³ per second. It leaves out getting away on the far side, and the atom's leaving by easier ways.", "at_100_C": {"r²SCAN+rVV10": -1.6, "HSE06+rVV10": 2.5, "rev-vdW-DF2": -4.7, "RPBE": -8.3, "spread_in_decades": 10.8}, "at_400_C": {"r²SCAN+rVV10": 4.9, "HSE06+rVV10": 7.2, "rev-vdW-DF2": 3.2, "RPBE": 1.2, "spread_in_decades": 6.0}}, "landing_from_above": {"height_A": 2.61, "nearest_neighbours_A": {"S": [2.32, 2.32, 2.32], "Mo": [2.63]}, "guest_hirshfeld_moment_muB": 0.0, "guest_bader_charge_e": 0.09, "largest_move_of_a_sheet_atom_A": 0.14, "cell_moment_muB": {"r²SCAN+rVV10": 0.0, "HSE06+rVV10": 0.0, "rev-vdW-DF2": 0.0, "RPBE": 0.0}, "highest_filled_and_lowest_empty_level_from_the_upper_vacuum_eV": {"r²SCAN+rVV10": [-5.61, -5.13], "HSE06+rVV10": [-5.91, -5.1]}}, "top_of_the_path": {"height_A": 1.21, "nearest_neighbours_A": {"S": [2.27, 2.27], "Mo": [2.5, 2.82, 2.84]}, "guest_hirshfeld_moment_muB": 0.05, "guest_bader_charge_e": -0.13, "sheet_bonds_opened": ["Mo–S from 2.45 to 4.06 Å", "Mo–S from 2.45 to 3.44 Å"], "largest_move_of_a_sheet_atom_A": 1.12, "cell_moment_muB": {"r²SCAN+rVV10": 2.0, "HSE06+rVV10": 2.0, "rev-vdW-DF2": 2.0, "RPBE": 2.0}, "highest_filled_and_lowest_empty_level_from_the_upper_vacuum_eV": {"r²SCAN+rVV10": [-5.87, -5.45], "HSE06+rVV10": [-6.19, -5.4]}, "energy_of_bending_the_sheet_alone_eV": 4.6}, "path": {"about": "From above to below, in r²SCAN+rVV10, without the finer mesh. Energies count from the landing from above, and the images' include the smearing's entropy.", "steps": [{"minimum_eV": 0.0, "height_A": 2.61, "nearest_neighbours_A": {"S": [2.32, 2.32, 2.32], "Mo": [2.63]}}, {"hop": "climbed", "top_eV": 0.3, "images_height_A": [2.61, 2.34, 1.97, 1.43, 1.45], "images_eV": [0.0, 0.1, 0.3, 0.15, 0.02], "images_cell_moment_muB": [0.0, 0.0, 0.0, 0.0, 2.0]}, {"minimum_eV": 0.02, "height_A": 1.45, "nearest_neighbours_A": {"S": [2.26, 2.26], "Mo": [2.49, 2.84, 2.84]}}, {"hop": "climbed", "top_eV": 1.01, "images_height_A": [1.45, 1.21, 1.1, 0.62, 0.18, 0.0], "images_eV": [0.02, 1.01, 0.67, 0.69, 0.31, 0.06], "images_cell_moment_muB": [2.0, 2.0, 0.0, 0.0, 0.0, 0.0]}, {"minimum_eV": 0.06, "height_A": 0.0, "nearest_neighbours_A": {"S": [2.3, 2.3, 2.43, 2.43], "Mo": [2.53, 2.75, 2.78]}}, {"hop": "a copy of another by symmetry", "top_eV": 1.01, "images_height_A": [-0.0, -0.18, -0.62, -1.1, -1.21, -1.45], "images_eV": [0.06, 0.31, 0.69, 0.67, 1.01, 0.02], "images_cell_moment_muB": [0.0, 0.0, 0.0, 0.0, 2.0, 2.0]}, {"minimum_eV": 0.02, "height_A": -1.45, "nearest_neighbours_A": {"S": [2.26, 2.26], "Mo": [2.49, 2.84, 2.84]}}, {"hop": "a copy of another by symmetry", "top_eV": 0.3, "images_height_A": [-1.45, -1.43, -1.97, -2.34, -2.61], "images_eV": [0.02, 0.15, 0.3, 0.1, 0.0], "images_cell_moment_muB": [2.0, 0.0, 0.0, 0.0, 0.0]}, {"minimum_eV": 0.0, "height_A": -2.61, "nearest_neighbours_A": {"S": [2.32, 2.32, 2.32], "Mo": [2.63]}}]}, "structures": {"about": "Cartesian positions in Å, from r²SCAN+rVV10, of the guest and of 24 of the sheet's atoms about its way.", "cell": [[15.132, 8.737, 0.0], [-15.132, 8.737, 0.0], [0.0, 0.0, 17.0]], "empty": ["Mo 3.36 1.94 0.00", "Mo 0.00 1.94 0.00", "S 1.68 0.97 1.50", "S 1.68 0.97 -1.50", "S 0.00 3.88 1.50", "S 0.00 3.88 -1.50", "Mo -3.36 -3.88 0.00", "S -1.68 -4.85 1.50", "S -1.68 -4.85 -1.50", "Mo 0.00 -3.88 0.00", "Mo -1.68 -0.97 0.00", "S 0.00 -1.94 1.50", "S 0.00 -1.94 -1.50", "Mo 1.68 -0.97 0.00", "S 3.36 -1.94 1.50", "S 3.36 -1.94 -1.50", "Mo -5.04 -0.97 0.00", "S -3.36 -1.94 1.50", "S -3.36 -1.94 -1.50", "S -5.04 0.97 1.50", "S -5.04 0.97 -1.50", "Mo -3.36 1.94 0.00", "S -1.68 0.97 1.50", "S -1.68 0.97 -1.50"], "landing_from_above": ["Pt -1.68 -0.97 2.65", "Mo 3.37 1.95 0.00", "Mo 0.02 1.96 0.01", "S 1.70 0.98 1.50", "S 1.69 0.98 -1.50", "S 0.01 3.90 1.50", "S 0.00 3.89 -1.51", "Mo -3.37 -3.91 0.01", "S -1.68 -4.87 1.50", "S -1.68 -4.86 -1.50", "Mo 0.01 -3.91 0.01", "Mo -1.68 -0.97 0.02", "S 0.10 -2.00 1.58", "S -0.01 -1.94 -1.46", "Mo 1.71 -0.96 0.01", "S 3.39 -1.94 1.50", "S 3.37 -1.94 -1.51", "Mo -5.08 -0.96 0.01", "S -3.46 -2.00 1.57", "S -3.35 -1.94 -1.46", "S -5.06 0.98 1.50", "S -5.05 0.98 -1.50", "Mo -3.39 1.96 0.01", "S -1.68 1.08 1.57", "S -1.68 0.96 -1.46"], "top_of_the_path": ["Pt -0.58 -0.33 1.31", "Mo 3.36 1.91 0.05", "Mo 0.01 2.18 0.12", "S 1.72 0.97 1.61", "S 1.63 0.92 -1.34", "S 0.03 4.12 1.55", "S 0.03 4.00 -1.48", "Mo -3.47 -3.98 -0.02", "S -1.68 -4.86 1.46", "S -1.67 -4.84 -1.50", "Mo 0.15 -4.01 0.00", "Mo -2.65 -0.42 -0.08", "S 0.44 -2.31 1.76", "S 0.11 -2.06 -1.32", "Mo 1.85 -1.13 0.13", "S 3.56 -2.06 1.55", "S 3.44 -2.00 -1.49", "Mo -5.27 -1.16 -0.01", "S -3.58 -2.07 1.48", "S -3.57 -2.05 -1.55", "S -4.98 0.91 1.44", "S -4.95 0.88 -1.47", "Mo -3.36 2.22 -0.01", "S -1.77 1.56 1.70", "S -1.66 1.31 -1.47"]}, "run_times": ["relaxation with r²SCAN+rVV10 in our DFT code (3 atoms): 6 s on 8 vCPUs (AMD EPYC).", "starting structures, relaxed by the learned potential PET-MAD-S 1.6 (81 atoms): 42 s on 4 vCPUs (AMD EPYC).", "r²SCAN+rVV10 relaxations in our DFT code, with searches for lower electronic states, 11 runs (81 to 82 atoms): 99 to 871 s each on 16 vCPUs (AMD EPYC, Intel Xeon).", "a search for resting places and paths, by the learned potential PET-MAD-S 1.6 (82 atoms): 651 s on 8 vCPUs (Intel Xeon).", "r²SCAN+rVV10 climbing elastic band in our DFT code, with a search for lower electronic states at its top, 2 runs (82 atoms): 3,287 to 5,020 s each on 16 vCPUs (AMD EPYC 9755, Intel Xeon).", "single points in our DFT code, with searches for lower electronic states, by r²SCAN+rVV10, rev-vdW-DF2, RPBE, 6 runs (1 to 82 atoms): 229 to 2,212 s each on 16 vCPUs (AMD EPYC, AMD EPYC 9755, Intel Xeon, Intel Xeon 6975P-C).", "HSE06+rVV10 single point in our DFT code, started from r²SCAN+rVV10's, with searches for lower electronic states, 2 runs (82 atoms): 68 to 89 s each on one H100.", "single points in our DFT code, with searches for lower electronic states, by r²SCAN+rVV10 (81 atoms): 1,984 s on 16 vCPUs (AMD EPYC 9755).", "HSE06+rVV10 single point in our DFT code, started from r²SCAN+rVV10's, with searches for lower electronic states, 2 runs (1 to 81 atoms): 45 to 47 s each on one H200.", "r²SCAN+rVV10 relaxation of the solid metal in our DFT code (1 atoms): 10 s on 8 vCPUs (AMD EPYC)."]}